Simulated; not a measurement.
{"formula": "CaIn2O4", "space_group": "Pnma", "property": "Seebeck coefficient against doping and temperature", "of": {"carriers": "holes"}, "method": {"name": "Boltzmann equation at a constant relaxation time, on HSE06's bands with spin–orbit coupling, as our own script fitted them to its levels and r²SCAN's", "program": "The DFT code and BoltzTraP2 26.3.1", "known_error": "In our only tests with gaps over 1 eV in r²SCAN, on three oxides and TiCoSb, whose gaps reach 2.2 eV, it fell short of all 14 measured coefficients, typically by a third. Our checks add no k-points between the lines that a note describes, so a value can occasionally be off by several times what they show, above all where many bands cross near an edge, as in a supercell."}, "notes": ["Each mass is that of one parabolic band with as many holes and the same conductivity or Seebeck coefficient.", "The values without an axis are for grains of all orientations side by side.", "While one sign of carrier conducts, the coefficient depends on how the relaxation time changes with energy, and not on its length. The second set of values has scattering in proportion to the density of states, which in doped crystals missed measurements by more, nearly always falling short, and sometimes had the wrong sign.", "Doping only moves the Fermi level in the static crystal's bands, which is crude at 10²¹ per cm³. Phonon drag and polarons are left out, and whether the crystal can be so doped or so heated isn't calculated.", "The remaining notes are on the crystal's structure and ground state.", "The gap in r²SCAN is typically 20 to 30% too narrow, by our tests."], "caution": "Some of these results are doubtful; see the notes after them.", "structure": {"cell": {"a": 9.659, "b": 3.22, "c": 11.322}, "sites": [["Ca", "4c", 0.2446, 0.25, 0.1522], ["In", "4c", 0.0692, 0.25, 0.3867], ["In", "4c", 0.0837, 0.25, 0.8943], ["O", "4c", 0.0874, 0.25, 0.5747], ["O", "4c", 0.2935, 0.25, 0.8226], ["O", "4c", 0.3742, 0.25, 0.5267], ["O", "4c", 0.4738, 0.25, 0.2827]], "relaxed_in": "r²SCAN", "starting_structure": "a calculated one from the Open Quantum Materials Database"}, "values": {"net_doping_per_cm3": [1e+18, 1e+19, 1e+20, 1e+21], "seebeck_coefficient_microvolt_per_K": {"300 K": [773, 575, 377, 182], "600 K": [836, 637, 439, 242], "900 K": [868, 670, 472, 273]}, "seebeck_coefficient_with_scattering_by_density_of_states_microvolt_per_K": {"300 K": [750, 552, 354, 160], "600 K": [817, 619, 421, 224], "900 K": [853, 654, 456, 258]}, "seebeck_coefficient_by_axis_microvolt_per_K": {"a": {"300 K": [799, 601, 403, 212], "600 K": [891, 692, 494, 298], "900 K": [921, 722, 524, 325]}, "b": {"300 K": [784, 586, 388, 196], "600 K": [844, 645, 447, 248], "900 K": [869, 671, 472, 273]}, "c": {"300 K": [759, 561, 363, 165], "600 K": [805, 607, 408, 208], "900 K": [832, 634, 435, 236]}}, "conductivity_over_relaxation_time_1e18_per_ohm_m_s": {"300 K": [0.0074, 0.074, 0.73, 6.9], "600 K": [0.0057, 0.057, 0.57, 5.5], "900 K": [0.0047, 0.047, 0.47, 4.5]}, "conductivity_over_relaxation_time_by_axis_1e18_per_ohm_m_s": {"a": {"300 K": [0.0031, 0.031, 0.31, 3.1], "600 K": [0.0034, 0.034, 0.34, 3.5], "900 K": [0.0036, 0.036, 0.36, 3.6]}, "b": {"300 K": [0.0073, 0.073, 0.72, 7.0], "600 K": [0.0062, 0.062, 0.62, 6.0], "900 K": [0.0051, 0.051, 0.51, 5.0]}, "c": {"300 K": [0.012, 0.12, 1.2, 11], "600 K": [0.0076, 0.076, 0.76, 7.0], "900 K": [0.0053, 0.053, 0.53, 4.9]}}, "fermi_level_below_the_valence_band_top_eV": {"300 K": [-0.18, -0.12, -0.06, 0.01], "600 K": [-0.41, -0.29, -0.17, -0.04], "900 K": [-0.65, -0.47, -0.29, -0.11]}, "conductivity_mass_in_electron_masses": {"300 K": [3.8, 3.8, 3.9, 4.1], "600 K": [4.9, 4.9, 4.9, 5.1], "900 K": [6.0, 6.0, 6.0, 6.2]}, "seebeck_mass_in_electron_masses": {"300 K": [8.7, 8.7, 8.7, 8.2], "600 K": [7.1, 7.1, 7.1, 6.8], "900 K": [6.1, 6.1, 6.1, 5.9]}, "highest_power_factor_over_relaxation_time_1e10_W_per_m_K2_s": {"300 K": 23, "600 K": 32, "900 K": 34}, "doping_at_that_power_factor_per_cm3": {"300 K": 1e+21, "600 K": 1e+21, "900 K": 1e+21}, "seebeck_coefficient_at_that_power_factor_microvolt_per_K": {"300 K": 182, "600 K": 242, "900 K": 273}, "gap_of_these_bands_eV": 3.53}, "ground_state": {"method": "r²SCAN", "program": "dft", "energy_above_hull_meV_per_atom": 0, "magnetic_order": "none"}, "notes_on_the_results": {"notes": ["The bands are r²SCAN's, corrected by a fit to HSE06's own levels at 38 k-points. Near the edges the fit misses a point that is left out of it by about 3 meV, on average.", "The bands have a gap of 3.53 eV, against a gap of 2.65 eV in r²SCAN with spin–orbit coupling.", "Within 0.3 eV of their top, the valence bands have maxima at Γ (one valley), at a point near k = (0, 0.19, 0.5) (2 valleys, 0.02 eV lower), at a point near k = (0.5, 0.42, 0) (2 valleys, 0.08 eV lower), at the zone-boundary point k = (0.5, 0, 0) (one valley, shared by 2 bands, 0.09 eV lower) and further off at other points. Here k is in the reciprocal axes of the conventional cell. Valleys with a barrier of under 15 meV between them count as one. Where two bands cross, the interpolation can make the crossing look like a valley.", "The sums count the calculated bands' states within 1.2 eV of the band edges, with BoltzTraP2's limit on the Fermi function's argument (fd._FD_XMAX) set to 60. For the second set, our script finds the mean squared velocity at each energy in bins of 0.005 meV, on up to eight randomly shifted k-meshes.", "BoltzTraP2 interpolated the bands from 918 k-points that symmetry leaves distinct, and misses further points near the edges by about 1 meV. The crystal's lattice planes lie up to 11.3 Å apart, so each k-point near a band edge was put on a line of 16 across the zone, at right angles to those planes. As a check, the sums were repeated with lines of half as many, and with a Fourier series that is smoother from one line to the next, each time with other random shifts. That changes the given tables of Seebeck coefficients and conductivities by 2% or less, with a coefficient's size taken as at least 86 μV/K and at most 500.", "The highest power factor is sought among the dopings of 10¹⁷ to 10²¹ per cm³ that give the coefficient the carriers' own sign, and leave the Fermi level within 0.5 eV of the gap. At 300, 600 and 900 K it is still rising at one of those limits."]}, "run_times": {"this_property": ["r²SCAN+SOC single point with band energies, 6 runs (28 atoms, 24 k-points): from 21 s (bands at 8 k-points) to 79 s (bands at 63 k-points) on 16 vCPUs, summing to 4.5 min.", "Gaussian-process model of a hybrid's correction to the bands, 3 runs: 2 to 3 s each on 4 vCPUs (AMD EPYC), summing to 7 s.", "HSE06+SOC single point with band energies, 5 runs (28 atoms, 12 k-points, bands at 6 k-points, light settings): 64 s to 1.9 min each on 32 vCPUs, summing to 6.9 min.", "r²SCAN+SOC single point with band energies, 11 runs (28 atoms, 24 k-points): from 83 s to 6.0 min (both of those: bands at 64 k-points) on 16 vCPUs (Intel Xeon), summing to 34 min.", "BoltzTraP2, band interpolation and Boltzmann transport, 3 runs (28 atoms, 24 bands): from 21 s (489 irreducible k-points) to 28 s (918 irreducible k-points) on 4 vCPUs (AMD EPYC), summing to 75 s.", "BoltzTraP2, band interpolation and search for valleys (28 atoms, 24 bands, 218 irreducible k-points): 3 s on 4 vCPUs (AMD EPYC).", "Together these used 14 vCPU-hours."]}}